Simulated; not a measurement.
{"formula": "CoIr2", "space_group": "C2/m", "property": "magnetic ground state among collinear orders", "method": {"name": "r²SCAN", "program": "dft", "known_error": "On metals of V to Ni other than oxides and halides in our tests, it told rightly whether a magnet has a net moment or is an antiferromagnet in 82 of 96, made strong magnets' net moments 14% too large on average, and gave moments to 13 of 22 that have no magnetic order. Its competing phases and elements may have used any of our builds. Put on one zero, their energies agreed within 0.13 meV per atom in nine of ten, but about one magnetic run in fifty ended in another state."}, "notes": ["The moments are spins alone, and a site's is that within a sphere whose radius is about 0.4 of its atom's shortest bond.", "A label such as Ir1 counts that element's sites, in the structure's order.", "The values with spin–orbit coupling rest on a further run, with no atom moved and the spins started along c. All the others leave it out.", "r²SCAN puts the magnetic metals Cr, Fe and Co too low in energy beside many of their compounds, so one that has been made can seem unstable, most of all where that element is among its competing phases.", "Plain r²SCAN's moments in the antiferromagnetic metals that we tested were about right where the measured ones are large, but 1 to 2 μB too high where those are about 2 μB or less. Plain r²SCAN also gives moments, small or large, to many metals that have no magnetic order."], "caution": "Some of these results are doubtful; see the notes after them.", "structure": {"cell": {"a": 9.675, "b": 2.697, "c": 6.3, "beta": 104.69}, "sites": [["Co", "4i", 0.0278, 0, 0.3089], ["Ir", "4i", 0.3089, 0, 0.3649], ["Ir", "4i", 0.3635, 0, 0.9706]], "relaxed_in": "r²SCAN", "starting_structure": "a calculated one from the Alexandria database"}, "values": {"magnetic_order": "antiferromagnetic", "kind_of_order_is_decided_in_this_method": true, "net_moment_μB_per_formula_unit": 0.0, "site_moments_μB": {"Co": [2.05, -2.05], "Ir1": [0.3, -0.3], "Ir2": [0.31, -0.31]}, "with_spin_orbit": {"sizes_of_spin_moments_μB": {"Co": 2.03, "Ir": 0.29}}, "without_it_on_the_same_k_points": {"sizes_of_spin_moments_μB": {"Co": 2.05, "Ir": 0.3}}, "list_of_orders": [{"order": "the ground state's order (spins opposed in none of the Co–Co pairs at 2.57 Å, none at 2.69 Å, none at 3.81 Å and all at 4.58 Å)", "energy_meV_per_magnetic_atom": -2.0}, {"order": "parallel spins", "energy_meV_per_magnetic_atom": 0}, {"order": "spins opposed in none of the Co–Co pairs at 2.57 Å, none at 2.69 Å, all at 3.81 Å and none at 4.58 Å", "energy_meV_per_magnetic_atom": 16.7}, {"order": "spins opposed in all of the Co–Co pairs at 2.57 Å, none at 2.69 Å, none at 3.81 Å and all at 4.58 Å", "energy_meV_per_magnetic_atom": 62}]}, "ground_state": {"method": "r²SCAN", "program": "dft", "energy_above_hull_meV_per_atom": 33}, "notes_on_the_results": {"notes": ["By their coarse meshes of k-points, the list's energies can be several meV off.", "Spins are parallel out to 3.79 Å, and opposed in all of the Co–Co pairs at 4.57 Å and in none at 4.65 Å. The spins form alternating (100) layers, 4.7 Å apart.", "This is the lowest state found from 14 collinear starts. The list's distances and energies, per Co, are from rougher runs with fewer k-points, on the structure relaxed from parallel spins. With the two compared states relaxed and with the full k-points, this state lies 6.7 meV per Co below parallel spins. The list leaves out further states, from +71 up."]}}